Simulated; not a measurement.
{"formula": "Rh2AuZn3", "space_group": "P4/mmm", "property": "relaxed structure and formation energy", "method": {"name": "r²SCAN", "program": "dft", "known_error": "On alloys and other crystals with few anions or none in our tests, it missed measured formation enthalpies by 0.05 eV per atom and volumes by 1.5% on average. Its competing phases and elements may have used any of our builds. Put on one zero, their energies agreed within 0.13 meV per atom in nine of ten, but about one magnetic run in fifty ended in another state."}, "notes": ["A learned potential took the relaxation's first steps, and DFT finished it. No distortion of lower symmetry was looked for, except any that an order of spins or orbitals brings, so the crystal may be unstable against one.", "The values with spin–orbit coupling rest on a further run, with no atom moved. All the others leave it out.", "The hull is built from a list of measured and predicted phases of these elements, in the same method. Most of those were relaxed by a learned potential and then loosely by DFT, which in a few left the potential's cell as it was.", "In our tests the cohesive energies of 22 transition metals missed by 0.4 eV per atom on average, and a compound carries its elements' errors in proportion.", "The states at the Fermi level are averaged over about 0.1 eV.", "A label such as Zn1 counts that element's sites, in the structure's order.", "The formation energy is relative to fcc Rh, fcc Au and hcp Zn."], "structure": {"cell": {"a": 3.081, "c": 8.855}, "sites": [["Rh", "2g", 0, 0, 0.3356], ["Au", "1a", 0, 0, 0], ["Zn", "1d", 0.5, 0.5, 0.5], ["Zn", "2h", 0.5, 0.5, 0.1843]], "relaxed_in": "r²SCAN", "before_relaxation": {"source": "a calculated one from the Alexandria database", "space_group": "P4/mmm", "cell": {"a": 3.12, "c": 8.974}, "sites": [["Rh", "2g", 0, 0, 0.3355], ["Au", "1a", 0, 0, 0], ["Zn", "1d", 0.5, 0.5, 0.5], ["Zn", "2h", 0.5, 0.5, 0.1853]]}}, "values": {"formation_energy_eV_per_atom": -0.415, "energy_above_hull_meV_per_atom": 21, "cohesive_energy_eV_per_atom": 3.53, "band_gap_eV": 0.0, "states_at_fermi_level_per_eV_per_atom": 0.25, "unenhanced_sommerfeld_coefficient_mJ_per_K2_per_mol_of_atoms": 0.59, "density_g_per_cm3": 11.83, "volume_Å3_per_atom": 14.01, "magnetic_order": "none", "formation_energy_with_spin_orbit_eV_per_atom": -0.417, "band_gap_with_spin_orbit_eV": 0.0, "states_at_fermi_level_with_spin_orbit_per_eV_per_atom": 0.25, "dimensions_of_bonding": 3, "is_polar": false, "nearest_neighbours_Å": {"Rh–Zn": 2.56, "Au–Zn": 2.72}, "neighbours": {"Rh": "8 Zn (4 at 2.56 and 4 at 2.62 Å), 5 Rh (1 at 2.91 and 4 at 3.08 Å) and 1 Au at 2.97 Å", "Au": "8 Zn at 2.72 Å, 2 Rh at 2.97 Å and 4 Au at 3.08 Å", "Zn1": "8 Rh at 2.62 Å and 6 Zn (2 at 2.80 and 4 at 3.08 Å)", "Zn2": "4 Rh at 2.56 Å, 4 Au at 2.72 Å and 5 Zn (1 at 2.80 and 4 at 3.08 Å)"}, "lowest_mixture_of_other_formulas": [{"formula": "Rh5AuZn6", "space_group": "Immm", "share_of_atoms": 0.5, "formation_energy_eV_per_atom": -0.444, "structure_is_from": "Alexandria"}, {"formula": "RhAuZn2", "space_group": "P4/mmm", "share_of_atoms": 0.5, "formation_energy_eV_per_atom": -0.406, "structure_is_from": "OQMD"}], "energy_above_that_mixture_meV_per_atom": 10}, "notes_on_the_results": {"notes": ["The crystal lies 21 meV per atom above another structure of this formula, one built by analogy with a form of Rh₂AgZn₃, in space group Cmmm. That structure has a formation energy of −0.436 eV per atom and 14.0 Å³ per atom, and is listed with 6 atoms in its primitive cell. On its own mesh of k-points, that structure's gap is zero in r²SCAN.", "The relaxed crystal is itself among the listed phases, one from Alexandria.", "No lower state came from starting with parallel spins."]}, "run_times": {"relaxation_and_ground_state": ["The learned potential PET-MAD, first guess at the structure, which DFT may not use (6 atoms): 15 s on 4 vCPUs (Intel Xeon).", "r²SCAN single point, 5 runs (6 atoms): from 4 s (384 k-points, light settings) to 6 s (1,014 k-points) on 4 vCPUs (AMD EPYC), summing to 25 s.", "r²SCAN relaxation (6 atoms, 432 k-points, 5 steps): 7 s on 4 vCPUs (AMD EPYC).", "r²SCAN single point with band energies (6 atoms, 486 k-points, bands at 247 k-points): 10 s on 4 vCPUs (AMD EPYC).", "r²SCAN single point with density of states (6 atoms, 200 k-points, 1,600-point k-mesh for the density of states): 8 s on 4 vCPUs (AMD EPYC).", "r²SCAN+SOC single point with density of states (6 atoms, 200 k-points, 1,600-point k-mesh for the density of states): 11 s on 16 vCPUs (AMD EPYC).", "Together these used 7.3 vCPU-minutes."]}}